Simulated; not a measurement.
{"formula": "LiYGa4", "space_group": "P-6m2", "property": "surface energy and work function", "of": {"face": "(0 0 0 1)", "termination": "half a plane of Li, with Ga at 1.31 Å beneath it as cut"}, "method": {"name": "r²SCAN on a slab", "program": "dft", "known_error": "In our r²SCAN tests, work functions were 0.2 eV too low on average and up to 0.7 (37 faces of 16 crystals), and five elements' mean surface energies within 21% of measurement; compounds' are untested."}, "notes": ["The surface stress is rough: in our test on one face of a metal, it went from 0.8 to 1.9 N/m with the mesh and the thickness.", "The cut leaves half of one plane on each side, and a face that ends in a whole plane can have very different values.", "The cut breaks 37.5 Li–Ga (2.80 to 3.13 Å), 6.3 Ga–Ga (2.61 Å) and 6.3 Li–Y (3.46 Å) bonds per nm², for the two new faces together.", "The slab is bare and stoichiometric. A learned potential (PET-OMat) chose its cut and starting positions, from which r²SCAN relaxed it. A reconstruction may have been missed, and no other thickness was tried."], "values": {"surface_energy_J_per_m2": 0.87, "work_function_eV": 3.36, "tensile_surface_stress_averaged_over_directions_N_per_m": 0.9, "outer_atoms_move_out_from_slab_middle_A": {"Li": -0.12}}, "structure": {"cell": {"a": 4.297, "c": 6.911}, "sites": [["Li", "1a", 0, 0, 0], ["Y", "1b", 0, 0, 0.5], ["Ga", "2h", "1/3", "2/3", 0.1891], ["Ga", "2i", "2/3", "1/3", 0.2769]], "relaxed_in": "r²SCAN", "starting_structure": "a measured one from the Crystallography Open Database", "slab": {"atoms": 24, "thickness_A": 13.8, "surface_cell": {"a": 4.3, "b": 7.44, "gamma": 90.0}}}, "ground_state": {"method": "r²SCAN", "program": "dft", "energy_above_hull_meV_per_atom": 0, "magnetic_order": "none"}, "notes_on_the_results": {"notes": ["Another cut of this face gives 0.85 J/m², as the mean of its two sides."]}, "run_times": {"this_property": ["The learned potential PET-OMat, first guess at the structure, which DFT may not use (6 atoms): 7 s on 4 vCPUs (Intel Xeon).", "The learned potential PET-OMat, screening and relaxations of candidate slabs, 3 runs (at most 112 atoms): from 56 s (1 face) to 6.8 min (12 faces) on 16 vCPUs (AMD EPYC), summing to 8.7 min.", "r²SCAN relaxation in a fixed cell (12 atoms, 81 k-points, cell with vacuum, 5 steps): 14 s on 4 vCPUs (AMD EPYC 9R45).", "r²SCAN relaxation in a fixed cell, 5 runs (cell with vacuum): from 24 s (24 atoms, 54 k-points, 6 steps) to 2.6 min (60 atoms, 25 k-points, 5 steps) on 16 vCPUs, summing to 5.6 min.", "r²SCAN single point, 7 runs: from 19 s (12 atoms, 169 k-points, cell with vacuum) to 5.4 min (30 atoms, 91 k-points, cell with vacuum) on 4 vCPUs (Intel Xeon), summing to 14 min.", "r²SCAN single point, 3 runs (24 atoms, 104 k-points, cell with vacuum): 21 to 43 s each on 16 vCPUs, summing to 88 s.", "r²SCAN single point (60 atoms, 49 k-points, cell with vacuum): 7 s on one H100 GPU.", "Together these used 5.2 vCPU-hours and 7 s of an H100.", "These runs were for 6 cuts of its faces together."]}}